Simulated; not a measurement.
{"formula": "Rb3LiTl2I6", "space_group": "C2/m", "property": "orbital make-up of the electronic states", "method": {"name": "r²SCAN+rVV10, with Löwdin's projections of the states", "program": "our DFT code", "known_error": "In our tests on 61 crystals, our DFT code and VASP agreed within 0.05 eV on a centre and 1 point on a share nine times in ten, but another choice of orbitals often changes a share by 10 to 60% of itself, and typically moves a centre by 0.1 eV, or by 0.3 for an early metal's d and 0.7 for a metal's p."}, "notes": ["Our DFT code projects the states on free atoms' orbitals, made orthogonal by Löwdin's method, and our own script averages over energy, so counts and shares are approximate.", "A shell's centre is the mean energy of the middle 80% of its filled states, over all its element's atoms, and its marks are the means around their 10% and 90% points. Its count includes its share of the bonds, so a formally empty shell has one too.", "Energies are from the valence-band top, and states are counted down to −17 eV. A shell may have gaps between its marks, so its centre is a mean and needn't be a level. Weight in a distant band can pull a mark far out, and the centre too.", "The shares of the highest filled and the lowest empty state are means over any states that are degenerate with them. Those within 0.3 eV can differ, since a flatter band nearby can outweigh that state.", "The rest of the states lies in shells that aren't named, such as most elements' outer s, or in no orbital, as between the atoms. Most metals' empty p shells aren't projected on, so their neighbours' counts and shares take in part of that weight.", "These states are calculated without spin–orbit coupling, which would split I 5p, Rb 4p and Tl 6p.", "The remaining notes are on the crystal's structure and ground state.", "Without spin–orbit coupling, the gap in r²SCAN+rVV10 of a halide of Tl or Pb is typically about 10% too narrow.", "With spin–orbit coupling a gap in r²SCAN+rVV10 is usually too narrow, so it needn't be nearer the real one than the gap without."], "structure": {"cell": {"a": 8.598, "b": 14.768, "c": 8.529, "beta": 109.63}, "sites": [["Rb", "2a", 0, 0, 0], ["Rb", "4g", 0, 0.3217, 0], ["Li", "2d", 0, 0.5, 0.5], ["Tl", "4h", 0, 0.1625, 0.5], ["I", "4i", 0.2701, 0, 0.7336], ["I", "8j", 0.2248, 0.3467, 0.7193]], "relaxed_in": "r²SCAN+rVV10", "starting_structure": "a calculated one from the Alexandria database"}, "values": {"filled_shells": {"Rb 4p": {"electrons_per_atom": 6.0, "centre_eV": -10.11, "lower_mark_eV": -10.3, "upper_mark_eV": -10.0}, "Tl 6s": {"electrons_per_atom": 2.0, "centre_eV": -3.71, "lower_mark_eV": -4.5, "upper_mark_eV": -0.2}, "Tl 6p": {"electrons_per_atom": 1.0, "centre_eV": null, "lower_mark_eV": null, "upper_mark_eV": -1.1}, "I 5p": {"electrons_per_atom": 5.6, "centre_eV": -1.2, "lower_mark_eV": -2.2, "upper_mark_eV": -0.5}}, "shares_within_0.3_eV_of_the_valence_band_top_percent": {"I 5p": 76, "Tl 6s": 22, "the rest": 2}, "shares_within_0.3_eV_of_the_conduction_band_bottom_percent": {"Tl 6p": 66, "I 5p": 7, "the rest": 26}, "shares_of_the_highest_filled_state_percent": {"I 5p": 76, "Tl 6s": 22, "the rest": 1}, "shares_of_the_lowest_empty_state_percent": {"Tl 6p": 61, "I 5p": 6, "the rest": 33}}, "ground_state": {"method": "r²SCAN+rVV10", "program": "our DFT code", "energy_above_hull_meV_per_atom": 45, "magnetic_order": "none"}, "notes_on_the_results": {"notes": ["Part of Tl 6p lies far down, among the s bands, which pull its lower mark down to −11.5 eV, and can pull its centre too, which comes out at −3.03 eV, so neither is given as a value.", "The highest energy at which Rb 4p holds most of the states is −10.10 eV, with no empty range between that and the next filled states."]}, "run_times": {"this_property": ["Our DFT code, r²SCAN+rVV10 single point with density of states (12 atoms, 48 k-points, 448-point k-mesh for the density of states): 89 s on 16 vCPUs (Intel Xeon)."]}}